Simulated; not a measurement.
{"formula": "CuNiO2", "space_group": "P6_3/mmc", "property": "electric field gradients and quadrupole couplings", "method": {"name": "r²SCAN+U (U = 3 eV on Cu and 2.4 eV on Ni)", "program": "our DFT code", "known_error": "In our tests on 74 crystals, none a known magnet or with a U, 83 quadrupole couplings lay typically 10% from the measured ones, but small ones can be far off, and in four salts with nearly degenerate d orbitals Fe's Mössbauer splittings were mostly 1.6 to 3 times too large."}, "notes": ["The gradients are for atoms at rest. Vzz is the tensor's principal value of largest size. A coupling is the size of eQVzz/h, for the isotope's tabulated quadrupole moment Q (Stone, IAEA, INDC(NDS)-0833, 2021).", "The gradient at Ni is less sure than the known error says. In our repeats of gradients over 0.3 × 10²¹ V/m² that passed our other checks, our DFT code's and VASP's sizes differed by over a quarter at 17 of 48 sites of Ni and 12 of 44 of Ir, against 4% of all others.", "The gradients are those of the magnetic state, whose order, uneven filling of the orbitals or slight distortion can give a site a gradient or an asymmetry that the structure's symmetry forbids. Where it makes a site's atoms differ, the largest is given. An NQR line leaves out the hyperfine field of that order, which would split it.", "The remaining notes are on the crystal's structure and ground state.", "r²SCAN+U can choose the wrong magnetic order, or give one to a crystal that really has none."], "caution": "Some of these results are doubtful; see the notes after them.", "values": {"sites": {"Cu": {"Vzz_1e21_V_per_m2": -9.78, "asymmetry": 0.0, "Vzz_axis": "along c (towards a neighbouring O)", "isotope": "63Cu", "quadrupole_coupling_size_MHz": 52.0, "highest_NQR_line_MHz": 26.0}, "Ni": {"Vzz_1e21_V_per_m2": 0.33, "asymmetry": 0.0, "isotope": "61Ni", "quadrupole_coupling_size_MHz": 1.29, "highest_NQR_line_MHz": 0.646}, "O": {"Vzz_1e21_V_per_m2": 0.81, "asymmetry": 0.0, "isotope": "17O", "quadrupole_coupling_size_MHz": 0.5, "highest_NQR_line_MHz": 0.15}}}, "structure": {"cell": {"a": 2.929, "c": 11.311}, "sites": [["Cu", "2c", "1/3", "2/3", 0.25], ["Ni", "2a", 0, 0, 0], ["O", "4f", "1/3", "2/3", 0.0895]], "relaxed_in": "r²SCAN+U (U = 3 eV on Cu and 2.4 eV on Ni)", "starting_structure": "a calculated one from the Alexandria database"}, "ground_state": {"method": "r²SCAN+U", "program": "our DFT code", "energy_above_hull_meV_per_atom": 134, "magnetic_order": "ferromagnetic"}, "notes_on_the_results": {"notes": ["By Löwdin's projections, Cu's d orbitals hold 9.61 electrons, and dxy + dx²−y² − (dxz + dyz)/2 − dz² is +0.32, with z along the axis of Vzz. These counts move charge from anions to cations, so they compare only between sites with like neighbours, and to about 0.03 electron. A positive imbalance makes Vzz more positive, but uneven p orbitals, which aren't counted, often outweigh it.", "At Ni and O, a coarser mesh of k-points may change the gradient by up to a quarter, or by 0.04 × 10²¹ V/m² where it is small.", "The remaining notes are on the crystal's structure and ground state.", "Another structure of this formula, one from the Materials Project in space group C2/m, lies 118 meV per atom below the crystal.", "The electrons with a U may settle in several states, and this is the lowest that a search found in this cell.", "The crystal comes out as a metal with its U, which suits insulators: a U favours moments, and an order of charges or orbitals that would open a gap can be missed."]}, "run_times": {"this_property": ["Our DFT code, r²SCAN+U single point with electric field gradients, 2 runs (8 atoms, spin-polarised): 22 s (2,904 k-points) and 37 s (6,272 k-points) on 16 vCPUs (AMD EPYC).", "Our DFT code, r²SCAN+U single point (8 atoms, 1,445 k-points, spin-polarised): 46 s on 4 vCPUs (Intel Xeon).", "Together these used 19 vCPU-minutes."]}}